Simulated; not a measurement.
{"formula": "GdScO3", "space_group": "Pnma", "property": "lattice thermal conductivity", "of": {"temperature_K": 300}, "method": {"name": "the phonons' Boltzmann equation with three-phonon, four-phonon and isotope scattering but none by spins, and wave-like tunnelling between branches, on forces from r²SCAN", "program": "The DFT code, phono3py 4.13 and FourPhonon 1.3, with our own scripts for the force constants", "known_error": "In our test of r²SCAN near 300 K on 44 crystals that are bonded in three dimensions, it lay typically 13% above single crystals' measured values and 50% above polycrystals', and one in ten was off by a factor of 2. None of those was a metal or a magnet, or held hydrogen."}, "notes": ["The conductivity is a mean over directions, for the perfect lattice as it is at 0 K, whether or not that survives to this temperature.", "The force constants were fitted to the forces in 70 randomly displaced supercells, with Born charges found by perturbation theory with PBEsol, on the crystal as relaxed in that.", "The forces are those of its antiferromagnetic order at 0 K. Heat that the spins carry is left out, and so is their scattering of phonons. In our test at 300 K, MnF₂, MnO and MnTe, and NiO and Fe₂O₃ with a U, came out at 0.7 to 1.4 times their measured conductivities, but Cr₂O₃ at 3.4 times.", "The strongest bonds set the cubic forces' share, which says little of a loosely held atom.", "The carriers' medians are weighted by the heat that each mode carries, and that of the free path needn't be the product of the other two. These medians follow whichever modes still carry the heat, so more scattering can raise them.", "Branches are counted from the lowest at each wavevector.", "The phonons' mesh has 315 wavevectors, and a listed mode's share of the heat is that of all its equivalent wavevectors together. The modes nearest Γ also stand for the longer waves that the mesh misses, so their shares, and those of the lowest frequencies, depend on the mesh.", "Tunnelling between branches is in the conductivity, and is left out of the shares of the heat and of the medians. Tunnelling isn't calculated again for any figure in grains, with one isotope or without four-phonon scattering.", "The grains' walls are taken to scatter every phonon.", "The heat capacity and the diffusivity too are the vibrations' alone.", "Wavevectors q are in the reciprocal axes of the conventional cell.", "The remaining notes are on the crystal's structure and ground state.", "The gap in r²SCAN is typically 20 to 30% too narrow, by our tests.", "r²SCAN can choose the wrong magnetic order, or give one to a crystal that really has none."], "caution": "The crystal's structure or ground state is in some doubt; see the notes after the results.", "values": {"conductivity_W_per_m_K": 4.0, "conductivity_by_axis_W_per_m_K": {"a": 4.0, "b": 3.8, "c": 4.3}, "isotopically_pure_conductivity_W_per_m_K": 4.0, "conductivity_in_100_nm_grains_W_per_m_K": 2.7, "lattice_thermal_diffusivity_mm2_per_s": 1.5, "isochoric_heat_capacity_MJ_per_m3_K": 2.65, "heat_carriers": {"median_free_path_nm": 55, "median_speed_km_per_s": 3.2, "median_lifetime_ps": 14, "percent_of_heat_capacity_that_carries_half_the_heat": 0.3}, "frequency_below_which_heat_is_carried_cm-1": {"50%": 56, "90%": 258}, "percent_of_heat_by_frequency_cm-1": {"0 to 50": 42, "50 to 100": 36, "100 to 150": 6, "150 to 200": 2, "200 to 250": 5, "250 to 300": 4, "300 to 350": 2, "over 350": 5}, "percent_of_heat_by_branch": {"1": 23, "2": 21, "3": 30, "4": 2, "5": 1, "6": 0, "7 to 60": 23}, "modes_that_carry_the_most_heat": [{"branch": 3, "at": "q = (0, 0, 1/9)", "equivalent_wavevectors": 2, "frequency_cm-1": 45, "speed_km_per_s": 6.3, "lifetime_ps": 39, "percent_of_heat": 6.9}, {"branch": 3, "at": "q = (1/7, 0, 0)", "equivalent_wavevectors": 2, "frequency_cm-1": 56, "speed_km_per_s": 6.1, "lifetime_ps": 28, "percent_of_heat": 6.2}, {"branch": 1, "at": "q = (0, 0, 1/9)", "equivalent_wavevectors": 2, "frequency_cm-1": 24, "speed_km_per_s": 3.4, "lifetime_ps": 88, "percent_of_heat": 4.5}, {"branch": 3, "at": "q = (1/7, 1/5, 0)", "equivalent_wavevectors": 4, "frequency_cm-1": 75, "speed_km_per_s": 5.3, "lifetime_ps": 16, "percent_of_heat": 4.4}, {"branch": 1, "at": "q = (0, 1/5, 0)", "equivalent_wavevectors": 2, "frequency_cm-1": 30, "speed_km_per_s": 3.4, "lifetime_ps": 54, "percent_of_heat": 3.9}, {"branch": 2, "at": "q = (1/7, 1/5, 1/9)", "equivalent_wavevectors": 8, "frequency_cm-1": 47, "speed_km_per_s": 3.1, "lifetime_ps": 22, "percent_of_heat": 3.6}, {"branch": 3, "at": "q = (0, 1/5, 1/9)", "equivalent_wavevectors": 4, "frequency_cm-1": 65, "speed_km_per_s": 5.1, "lifetime_ps": 14, "percent_of_heat": 3.4}, {"branch": 1, "at": "q = (1/7, 0, 1/9)", "equivalent_wavevectors": 4, "frequency_cm-1": 38, "speed_km_per_s": 3.2, "lifetime_ps": 34, "percent_of_heat": 3.3}], "heat_capacity_weighted_anharmonic_linewidth_percent_of_frequency": 2.9, "cubic_forces_at_classical_thermal_displacements_percent_of_harmonic": 14, "four_phonon_percent_of_heat_carrying_phonons_scattering": 14, "tunnelling_percent_of_conductivity": 11}, "measured": ["Measured: thermal conductivity 3.5 W/(m K) (350 K, 3-omega)."], "structure": {"cell": {"a": 5.749, "b": 7.945, "c": 5.479}, "sites": [["Gd", "4c", 0.0605, 0.25, 0.4819], ["Sc", "4a", 0, 0, 0], ["O", "4c", 0.4497, 0.25, 0.6222], ["O", "8d", 0.1955, 0.5639, 0.6931]], "relaxed_in": "r²SCAN", "starting_structure": "a measured one from the Crystallography Open Database"}, "ground_state": {"method": "r²SCAN", "program": "dft", "energy_above_hull_meV_per_atom": 0, "magnetic_order": "antiferromagnetic"}, "notes_on_the_results": {"notes": ["The conductivity would be 16% higher without four-phonon scattering, and unchanged in the relaxation-time approximation.", "Our own correction for the longest sound waves, which phono3py's mesh samples poorly, gives 18% of the conductivity.", "A separate calculation of its harmonic spectrum, by frozen waves, found no imaginary mode at its own wavevectors.", "The remaining notes are on the crystal's structure and ground state.", "Learned potentials relaxed some other structures of this formula and put them higher, and DFT didn't calculate them, so one may still be lower."]}, "run_times": {"this_property": ["Drawing of randomly displaced supercells: 2 s on 4 vCPUs (AMD EPYC).", "r²SCAN single point, 74 runs (spin-polarised): from 41 s (60 atoms, 2×2×2 k-mesh) to 7.0 min (100 atoms, 2×2×2 k-mesh) on 16 vCPUs, summing to 2.2 h.", "PBEsol single point, 2 runs (20 atoms, spin-polarised): 16 s (36 k-points) and 2.4 min (150 k-points) on 4 vCPUs.", "PBEsol relaxation (20 atoms, 36 k-points, spin-polarised, 6 steps): 48 s on 16 vCPUs (Intel Xeon).", "PBEsol single point with band energies (20 atoms, 150 k-points, bands at 70 k-points, spin-polarised): 93 s on 16 vCPUs (AMD EPYC).", "PBEsol single point with band energies (20 atoms, 150 k-points, bands at 4 k-points, spin-polarised): 43 s on 4 vCPUs (AMD EPYC).", "PBEsol DFPT permittivity and Born charges with their ground state (20 atoms, 36 k-points, 144-point k-mesh for the field's response in a reduced basis, spin-polarised): 2.5 min on 16 vCPUs (AMD EPYC).", "phono3py and FourPhonon, phonon Boltzmann transport with three-phonon scattering and randomly sampled four-phonon processes, after a fit of force constants to given forces (20 atoms, 315 three-phonon q-points): 5.6 min on 16 vCPUs (AMD EPYC).", "Together these used 38 vCPU-hours."]}}